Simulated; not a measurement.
{"formula": "Sr5Zn2Bi", "space_group": "I4/mcm", "property": "magnetic moments under pressure", "method": {"name": "r²SCAN, from cells of slightly less and more volume with the shape and atoms relaxed, at 0 K", "program": "dft", "known_error": "In our tests of r²SCAN on three strongly magnetic metals, the net moment's fall with pressure was within 12% of the measured one in two of them, but three times too small in YFe₂, and in 29 crystals whose d ln m/d ln V was 1 or more, another meta-GGA found no magnetic order in half, and typically differed by a factor of two in the rest."}, "notes": ["The values leave out spin–orbit coupling.", "The remaining notes are on the crystal's structure and ground state.", "r²SCAN can give a metal moments that are too large, or that the real one lacks, and can choose the wrong order."], "caution": "The crystal's structure or ground state is in some doubt; see the notes after the results.", "structure": {"cell": {"a": 8.464, "c": 16.22}, "sites": [["Sr", "4c", 0, 0, 0], ["Sr", "16l", 0.1715, 0.6715, 0.1434], ["Zn", "8h", 0.3919, 0.8919, 0], ["Bi", "4a", 0, 0, 0.25]], "relaxed_in": "r²SCAN", "starting_structure": "a calculated one from the Alexandria database"}, "values": {"log_moment_slope_with_log_volume": 0.02, "hydrostatic_bulk_modulus_GPa": 24.6}, "ground_state": {"method": "r²SCAN", "program": "dft", "energy_above_hull_meV_per_atom": 24, "magnetic_order": "ferromagnetic", "kind_of_order_is_decided_in_this_method": false}, "notes_on_the_results": {"notes": ["With 2% less and more volume (steps of 0.02 in ln V), and the shape and atoms relaxed, in the same magnetic order, the pressure changes by +0.51 and −0.47 GPa, which is a bulk modulus of 24.6 GPa. Each 1% of volume changes a by 0.22% and c by 0.56%.", "The integral of the spin density's size, which is 0.24 μB per atom, changes by 0.00% when squeezed and by +0.10% when stretched, so d ln m/d ln V is 0.02. The net moment changes by −0.002 and +0.003 μB per formula unit.", "The remaining notes are on the crystal's structure and ground state.", "The magnetic order is undecided, since the lowest states are too close to rank with confidence."]}, "run_times": {"this_property": ["r²SCAN relaxation in a fixed cell, 7 runs (16 atoms, 147 k-points, spin-polarised): from 40 s (2 steps) to 88 s (4 steps) on 16 vCPUs (Intel Xeon), summing to 6.0 min."]}}